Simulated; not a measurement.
{"formula": "RbCaNpBr6", "space_group": "P-31c", "property": "magnetic ground state among collinear orders", "method": {"name": "r²SCAN+U (U = 1 eV on Np)", "program": "dft", "known_error": "Our tests don't give its error for the magnetic order of a compound of Np or Pu, and it can choose the wrong order, or give one to a crystal that really has none."}, "notes": ["The moments are spins alone, and a site's is that within a sphere whose radius is about 0.4 of its atom's shortest bond.", "The values with spin–orbit coupling rest on a further run, with no atom moved and the spins started along c. All the others leave it out. A small change in an actinide's spin doesn't show that the coupling matters little.", "The moments on neptunium are the spins alone, without the orbital moment, which opposes the spin and is usually as large or larger. The real moments on neptunium, and their order, may be quite different, or they may vanish.", "This is the lowest state found from six collinear starts.", "With spin–orbit coupling a gap in r²SCAN+U is usually too narrow, so it needn't be nearer the real one than the gap without."], "caution": "Some of these results are doubtful; see the notes after them.", "structure": {"cell": {"a": 7.596, "c": 14.595}, "sites": [["Rb", "2b", 0, 0, 0], ["Ca", "2c", "1/3", "2/3", 0.25], ["Np", "2d", "2/3", "1/3", 0.25], ["Br", "12i", -0.002, 0.3689, 0.638]], "relaxed_in": "r²SCAN+U (U = 1 eV on Np)", "starting_structure": "a calculated one from the Alexandria database"}, "values": {"magnetic_order": "ferromagnetic", "kind_of_order_is_decided_in_this_method": false, "net_moment_μB_per_formula_unit": 4.0, "magnetisation_T": 0.13, "site_moments_μB": {"Np": 3.78}, "with_spin_orbit": {"sizes_of_spin_moments_μB": {"Np": 3.65}, "net_spin_moment_μB_per_formula_unit": 3.88}, "without_it_on_the_same_k_points": {"sizes_of_spin_moments_μB": {"Np": 3.78}, "net_spin_moment_μB_per_formula_unit": 4.0}}, "ground_state": {"method": "r²SCAN+U", "program": "dft", "energy_above_hull_meV_per_atom": 24}, "notes_on_the_results": {"notes": ["The magnetic order is undecided, since the lowest states are too close to rank with confidence. One of them has opposed spins and no net moment, and the values are for another. The spins lie 7.6 Å or more apart and hardly couple, so they would be paramagnetic at all but the lowest temperatures.", "The electrons with a U may settle in several states, and this is the lowest that a search found in this cell."]}}